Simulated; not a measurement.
{"formula": "LaSi10", "space_group": "P6_3/mmc", "property": "electron–phonon coupling and superconductivity", "method": {"name": "An attempt at harmonic phonons and their coupling to the electrons by linear response in r²SCAN, without spin–orbit coupling", "program": "dft", "known_error": "In our tests, several metals that have been made had an imaginary phonon in PBEsol, and of the 48 that didn't, three had one in r²SCAN."}, "structure": {"cell": {"a": 9.606, "c": 4.737}, "sites": [["La", "2c", "1/3", "2/3", 0.25], ["Si", "2b", 0, 0, 0.25], ["Si", "6h", 0.1427, 0.2854, 0.25], ["Si", "6h", 0.5234, 0.0468, 0.25], ["Si", "6h", 0.8159, 0.6318, 0.25]], "relaxed_in": "r²SCAN", "starting_structure": "a calculated one from the Open Quantum Materials Database"}, "values": {"electron_phonon_coupling_lambda": null, "superconducting_temperature_K": null}, "ground_state": {"method": "r²SCAN", "program": "dft", "energy_above_hull_meV_per_atom": 281, "magnetic_order": "none"}, "notes_on_the_results": {"notes": ["No value is given. In r²SCAN it has an imaginary harmonic phonon, of 15.0i meV at Γ. The crystal may distort, or be held by its atoms' own motion, or the functional may be wrong. In that phonon, Si has 100% of the atoms' mean square displacement. That displacement is 100% in the plane of a and b. Of the mean square motion between Si and its nearest neighbours (Si), 2% is along the bonds and the rest across them."]}, "run_times": {"this_property": ["r²SCAN single point (22 atoms, 45 k-points): 8 s on 4 vCPUs (Intel Xeon).", "r²SCAN single point (22 atoms, 275 k-points): 6 s on 16 vCPUs (AMD EPYC).", "r²SCAN relaxation (22 atoms, 128 k-points, 3 steps): 7 s on 16 vCPUs (AMD EPYC).", "r²SCAN DFPT electron–phonon coupling with its ground state, Boltzmann resistivity and Eliashberg equations, stopped early after an imaginary phonon (22 atoms, 96 k-points, 12-point q-mesh): 6.3 min on 60 vCPUs (Intel Xeon).", "Together these used 6.4 vCPU-hours."]}}